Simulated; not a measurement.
{"formula": "RhPd3Pt8", "space_group": "P1", "property": "orbital make-up of the electronic states", "method": {"name": "r²SCAN, with Löwdin's projections of the states", "program": "our DFT code", "known_error": "In our tests on 61 crystals, our DFT code and VASP agreed within 0.05 eV on a centre and 1 point on a share nine times in ten, but another choice of orbitals often changes a share by 10 to 60% of itself, and typically moves a centre by 0.1 eV, or by 0.3 for an early metal's d and 0.7 for a metal's p."}, "notes": ["Our DFT code projects the states on free atoms' orbitals, made orthogonal by Löwdin's method, and our own script averages over energy, so counts and shares are approximate.", "A shell's centre is the mean energy of the middle 80% of its filled states, over all its element's atoms, and its marks are the means around their 10% and 90% points. Its count includes its share of the bonds, so a formally empty shell has one too.", "Energies are from the Fermi level, and states are counted down to −12 eV. A shell may have gaps between its marks, so its centre is a mean and needn't be a level. Weight in a distant band can pull a mark far out, and the centre too.", "Densities of states are of both spins, and are converged to about 5%, except beside narrow peaks and in dips. Those at the Fermi level are averaged over about 0.1 eV, so beside a steep edge they take in its tail.", "The rest of the states lies in shells that aren't named, such as most elements' outer s, or in no orbital, as between the atoms. Most metals' empty p shells aren't projected on, so their neighbours' counts and shares take in part of that weight.", "These states are calculated without spin–orbit coupling, which would split Pt 5d.", "The remaining notes are on the crystal's structure and ground state.", "The magnetic orders were compared without spin–orbit coupling, which is strong on Rh, and can change which is lowest.", "r²SCAN can give a metal moments that are too large, or that the real one lacks, and can choose the wrong order."], "caution": "The crystal's structure or ground state is in some doubt; see the notes after the results.", "structure": {"cell": {"a": 4.802, "b": 5.548, "c": 7.343, "alpha": 112.1, "beta": 90.11, "gamma": 90.03}, "sites": [["Rh", "1a", 0, 0, 0], ["Pd", "1a", 0.3335, 0.3342, 0.6685], ["Pd", "1a", 0.1665, 0.9173, 0.3326], ["Pd", "1a", 0.4981, 0.2527, 1.0042], ["Pt", "1a", 0.3316, 0.8353, 0.6717], ["Pt", "1a", 0.1637, 0.4157, 0.3316], ["Pt", "1a", 0.5007, 0.7568, 0.0045], ["Pt", "1a", 0.8339, 0.586, 0.6707], ["Pt", "1a", 0.8338, 0.084, 0.6715], ["Pt", "1a", 0.6695, 0.1691, 0.3354], ["Pt", "1a", 0.6649, 0.6699, 0.3377], ["Pt", "1a", 0.9976, 0.5007, 1.0003]], "relaxed_in": "r²SCAN", "starting_structure": "a calculated one from the Alexandria database"}, "values": {"filled_shells": {"Rh 4d": {"electrons_per_atom": 8.1, "centre_eV": -2.68, "lower_mark_eV": -5.5, "upper_mark_eV": -0.4}, "Pd 4d": {"electrons_per_atom": 9.2, "centre_eV": -2.91, "lower_mark_eV": -5.5, "upper_mark_eV": -0.6}, "Pt 5d": {"electrons_per_atom": 8.9, "centre_eV": -3.35, "lower_mark_eV": -5.9, "upper_mark_eV": -0.6}}, "states_at_the_fermi_level_per_eV_per_atom": 1.34, "mean_states_per_eV_per_atom_in_ranges_from_the_fermi_level": {"−1.5 to 0 eV": 1.38, "−0.3 to 0 eV": 1.55, "0 to 0.3 eV": 1.18, "0 to 1.5 eV": 0.59}, "shares_at_the_fermi_level_percent": {"Pt 5d": 65, "Pd 4d": 21, "Rh 4d": 10, "the rest": 5}, "states_at_the_fermi_level_per_eV_per_atom_of_its_element": {"Rh 4d": 1.61, "Pd 4d": 1.11, "Pt 5d": 1.3}}, "ground_state": {"method": "r²SCAN", "program": "our DFT code", "energy_above_hull_meV_per_atom": 13, "magnetic_order": "ferromagnetic"}, "notes_on_the_results": {"notes": ["Within 1.5 eV of the Fermi level the density of states, per eV and atom and averaged over about 0.1 eV, is highest (1.71) at −0.30 eV. Within 1.5 eV of the Fermi level it is lowest (0.25) at +1.45 eV.", "The remaining notes are on the crystal's structure and ground state.", "The crystal's relaxation moved far from the starting structure."]}, "run_times": {"this_property": ["Our DFT code, r²SCAN single point with density of states (12 atoms, 280 k-points, 1,820-point k-mesh for the density of states, spin-polarised): 14 min on 16 vCPUs (Intel Xeon)."]}}